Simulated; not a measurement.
{"formula": "Li2GdIO6", "space_group": "R-3", "property": "Mössbauer parameters", "of": {"nucleus": "155Gd"}, "method": {"name": "r²SCAN", "program": "dft", "known_error": "In our tests its isomer shifts missed 17 measured ones by 0.02 mm/s on average, of a range of 0.7."}, "notes": ["The parameters are for atoms at rest. Velocities are for the γ ray of 86.5 keV. The coupling is eQVzz, for the ground level's tabulated quadrupole moment Q of +1270 mb (Stone, IAEA, INDC(NDS)-0833, 2021).", "The isomer shift is against a source in SmPd₃, from the density at the nucleus by a straight line that is fitted to the measured shifts of 17 sites. Thirteen of those sites are in closely related silicides, and none is in an oxide. In our tests on three metals, Vzz was 0.4 to 1.6 times the measured one.", "Spin–orbit coupling is left out, which can move the gradients at and beside Gd and I. In our tests it moved some heavy elements' by next to nothing, and Bi's in Bi₂Se₃ by over half.", "The gradients are those of the magnetic state, whose order, uneven filling of the orbitals or slight distortion can give a site a gradient or an asymmetry that the structure's symmetry forbids.", "The remaining notes are on the crystal's structure and ground state.", "The gap in r²SCAN is typically 20 to 30% too narrow, by our tests.", "r²SCAN can choose the wrong magnetic order, or give one to a crystal that really has none."], "caution": "The crystal's structure or ground state is in some doubt; see the notes after the results.", "structure": {"cell": {"a": 5.149, "c": 15.444}, "sites": [["Li", "6c", 0, 0, 0.1975], ["Gd", "3a", 0, 0, 0], ["I", "3b", 0, 0, 0.5], ["O", "18f", 0.0175, 0.3087, 0.569]], "relaxed_in": "r²SCAN", "starting_structure": "a guess, made by putting other elements into another crystal's structure, and relaxing or resizing it with learned potentials"}, "values": {"sites": {"Gd": {"isomer_shift_mm_per_s": 0.55, "quadrupole_coupling_mm_per_s": -8.26, "Vzz_1e21_V_per_m2": -18.8, "asymmetry": 0, "Vzz_axis": "along c"}}}, "ground_state": {"method": "r²SCAN", "program": "dft", "energy_above_hull_meV_per_atom": 0, "magnetic_order": "ferromagnetic", "kind_of_order_is_decided_in_this_method": false}, "notes_on_the_results": {"notes": ["No hyperfine field is given, since in our tests at Eu and Gd its contact part was 3 to 8 times the whole measured field.", "The remaining notes are on the crystal's structure and ground state.", "The magnetic order is undecided, since the lowest states are too close to rank with confidence.", "The gap depends on the order: in r²SCAN and on the same k-points, another state, with opposed spins and no net moment, has a gap that is 0.16 eV wider."]}, "run_times": {"this_property": ["r²SCAN single point with electric field gradients (10 atoms, 392 k-points, spin-polarised): 23 s on 16 vCPUs (Intel Xeon)."]}}